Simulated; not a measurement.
{"material": "A free film of polar orthorhombic (Pca2₁) ZrO2 with (001) faces, 12 layers of cations thick, in a 1×2 cell, at its crystal's own lattice, with 1 × (O²⁻ added on the polarisation's positive face and O²⁻ taken off on its negative one) in the cell", "series": ["A free film of polar orthorhombic (Pca2₁) ZrO2 with (001) faces, in a 1×2 cell, at its crystal's own lattice, with 1 × (O²⁻ added on the polarisation's positive face and O²⁻ taken off on its negative one) in the cell. What changes is the thickness.", "A free film of a compound in the phase polar orthorhombic (Pca2₁) with (001) faces, 12 layers of cations thick, in a 1×2 cell, at its crystal's own lattice, with 1 × (O²⁻ added on the polarisation's positive face and O²⁻ taken off on its negative one) in the cell. What changes is the compound."], "method": "Plane-wave PAW DFT in VASP 6.6.1, with static nuclei and a 600 eV cutoff, on a neutral periodic film of Zr48O96 with 14 Å of vacuum and a dipole correction. It was cut from the crystal's r²SCAN+rVV10 structure (indexed on a cell of 5.273, 5.062 and 5.085 Å at 90.0°, 90.0° and 90.0°), with a face of 5.062 × 10.546 Å at 90.0°. Energies are on a 2×1 k-mesh that is shifted off Γ. Levels are on a 2×1 one with Γ, which can miss a band's edge, and so are HSE06's energies, as differences from r²SCAN+rVV10's. One-shot HSE06 is HSE06's energy and levels on r²SCAN+rVV10's orbitals, without self-consistency. There is no vibrational energy, substrate or electrode. The learned potential PET-MAD, with an electrostatic term of ours, relaxed 738 arrangements of a face on 1 cut of the crystal, with the inside held, and then 48 whole films. It also relaxed 11 starts made from the forms that like films take at another thickness or strain, in a smaller cell or in a like compound. This film comes from such a start. With steps from PET-MAD, r²SCAN+rVV10 relaxed 7 structures, and this is the lowest that keeps the phase. The others ended +0.06, +0.06, +0.07, +0.09, +0.17 and +0.28 eV from it. No larger cell was searched, and no other phase unless this film or a like one fell into it. Its cations were cut only as they can be in the face's smallest cell. Every atom was free, with no symmetry. The other functionals' values are single points on that structure and on its crystal's. By our own marks, a film keeps its phase if at most a twentieth of its middle layers' bonds break, as few are new, and as vectors they lie within 0.35 Å of the crystal's on average. A bond that moves by over 1.2 Å counts as broken.", "known_errors": ["We have no measured energy for this sort of ending.", "The crystals' ionisation energies in HSE06, one-shot or self-consistent, against 9 from photoemission on oxides and GaN: 7% off on average (our mark is 10%), and 3 are too large in size; the changes between them are 71% off (mark 50%), and 24 of 27 go the right way. This missed our marks.", "A search with twice the effort, from another seed, found a lower form, by over 0.02 J/m², in 3 of 34 films with an ending or moved ions that keep their phase. The largest gain was 0.09 J/m², or 8% of their mean surface energy.", "The records give the forms so found, but a film with no such start may have missed as much.", "In PBEsol, Quantum ESPRESSO's energies for each area differ from VASP's by 1.1% on average, in 82 of our bare films.", "On average over the 319 of our bare ZrO2 films that had both, one-shot HSE06 differs from self-consistent HSE06 by 0.2% in the energy for each area, +0.05 eV (+0.6%) in the ionisation energy and +0.12 eV (+2.4%) in the gap."], "doubts": ["Some of these results are doubtful; see the notes after them."], "thickness_at_the_crystal's_density_nm": 3.05, "r²SCAN+rVV10_phase": "Of the 140 bonds that its middle has as cut, it has broken 0, and it has made 0 new. As vectors they lie 0.03 Å from the crystal's. The coordination there is 6.8. So it keeps its phase.", "energies": {"about": "The film's energy over that of its crystal, for the area of its two faces, so it's their mean.", "surface_energy_J_per_m2": {"r²SCAN+rVV10": 2.117, "r²SCAN": 1.858, "PBEsol": 1.751, "LDA": 2.049, "one-shot HSE06": 1.728, "spread_as_percent_of_the_main_value": 18}, "the_compound's_usual_phase": "monoclinic (P2₁/c)", "the_film's_energy_over_that_phase's_crystal_meV_per_cation": {"r²SCAN+rVV10": 328.7, "r²SCAN": 308.0, "PBEsol": 295.4, "LDA": 324.6, "one-shot HSE06": 302.3}, "its_own_crystal's_part_of_that_meV_per_cation": {"r²SCAN+rVV10": 34.8, "r²SCAN": 50.0, "PBEsol": 52.3, "LDA": 40.1, "one-shot HSE06": 62.4}, "energy_of_the_change_from_the_bare_film_eV": {"for": "each pair of charges", "r²SCAN+rVV10": 1.315, "r²SCAN": 2.042, "PBEsol": 1.644, "LDA": 0.881, "one-shot HSE06": 2.482, "methods_agree_on_the_sign": "yes"}}, "r²SCAN+rVV10_stress": {"about": "The film's stress beyond its crystal's, as the mean of its two faces. It's positive where a face would shrink, and x is along the cell's first axis.", "surface_stress_N_per_m": {"xx": 0.36, "yy": 1.87, "xy": 1.41}}, "r²SCAN+rVV10_polarisation": {"the_crystal's_bound_charge_by_formal_charges": "1.82 e on each face of the cell (55 μC/cm²), positive on the bottom", "opposite_charge_of_the_moved_ions_e": 2, "cations'_mean_shift_against_the_anions_along_x_y_and_the_normal_A": {"in_the_crystal": [0.0, 0.0, -0.289], "in_the_film's_middle": [-0.001, 0.0, -0.314]}, "about_that_shift": "The film's is the crystal's, plus the mean change in each middle cation's offset from the centre of the 8 anions that are its nearest in the unstrained crystal.", "that_shift_in_the_middle_along_the_crystal's_as_percent_of_it": 109}, "levels_eV": {"the_top's_vacuum_over_the_bottom's": {"r²SCAN+rVV10": 0.18, "r²SCAN": 0.17, "PBEsol": 0.2, "LDA": 0.22}, "about_the_edges": "Against the vacuum beside each face. The film's own edges are its last filled and first empty levels, wherever in the film they lie. The crystal's edges are those of the bulk, placed by the mean potential at the middle layers' cations, so they leave out surface states and confinement.", "the_film's_own_edges": {"r²SCAN+rVV10": {"top": {"ionisation_energy": 7.56, "electron_affinity": 3.72}, "bottom": {"ionisation_energy": 7.4, "electron_affinity": 3.56}, "gap": 3.84}, "one-shot HSE06": {"top": {"ionisation_energy": 8.3, "electron_affinity": 3.28}, "bottom": {"ionisation_energy": 8.14, "electron_affinity": 3.12}, "gap": 5.02}}, "the_crystal's_edges": {"r²SCAN+rVV10": {"top": {"ionisation_energy": 7.62, "electron_affinity": 3.23}, "bottom": {"ionisation_energy": 7.46, "electron_affinity": 3.08}, "gap": 4.38}, "one-shot HSE06": {"top": {"ionisation_energy": 8.36, "electron_affinity": 2.76}, "bottom": {"ionisation_energy": 8.21, "electron_affinity": 2.6}, "gap": 5.61}}}, "r²SCAN+rVV10_structure": {"about": "Coordinations are Hoppe's effective ones, with their weighted bond lengths. An anion's charge is Bader's, with its hydrogens'. A face's anions are those down to 1.2 Å under its outer layer of cations.", "space_group_within_0.05_A": "P1", "its_cut_leaves_two_like_faces": false, "the_crystal": {"coordination": 6.8, "bond_A": 2.148, "bader_charge_e": 2.68, "anions": ["8 O on 3 cations at 2.12 Å, -1.33 e", "8 O on 4 cations at 2.19 Å, -1.35 e"]}, "layers_of_cations_from_the_top": {"coordination": [4.8, 6.2, 6.6, 6.7, 6.8, 6.8, 6.8, 6.8, 6.8, 6.9, 6.6, 4.8], "bond_A": [2.054, 2.141, 2.146, 2.147, 2.148, 2.149, 2.148, 2.149, 2.149, 2.156, 2.142, 2.046], "bader_charge_e": [2.58, 2.66, 2.68, 2.68, 2.68, 2.68, 2.68, 2.68, 2.68, 2.68, 2.67, 2.59]}, "spacings_between_them_A": [2.722, 2.555, 2.542, 2.54, 2.539, 2.539, 2.535, 2.535, 2.511, 2.51, 2.572], "their_changes_from_the_crystal's_percent": [7.1, 0.5, 0.0, -0.1, -0.1, -0.1, -0.3, -0.3, -1.2, -1.3, 1.1], "each_face's_anions_and_any_foreign_ones_inside": {"top": ["4 O on 2 cations at 1.98 Å, -1.23 e", "3 O on 3 cations at 2.16 Å, -1.36 e"], "bottom": ["5 O on 2 cations at 1.99 Å, -1.27 e", "2 O on 4 cations at 2.25 Å, -1.38 e"]}, "cell_A": [[5.062, 0.0, 0.0], [0.0, 10.546, 0.0], [0.0, 0.0, 44.5]], "fractional_positions": {"O": "0.3563 0.6729 0.8429; 0.9206 0.9038 0.8408; 0.4537 0.1184 0.8389; 0.2781 0.4029 0.8353; 0.8317 0.6577 0.8015; 0.9220 0.1719 0.7993; 0.4269 0.8750 0.7943; 0.5104 0.3699 0.7841; 0.3345 0.6161 0.7841; 0.9272 0.8969 0.7822; 0.4531 0.1140 0.7803; 0.0682 0.3190 0.7428; 0.9199 0.5697 0.7406; 0.9357 0.0743 0.7376; 0.0501 0.8096 0.7344; 0.5307 0.8830 0.7303; 0.4652 0.6333 0.7265; 0.5477 0.3795 0.7256; 0.4642 0.1339 0.7251; 0.0834 0.4345 0.6847; 0.9312 0.1824 0.6817; 0.0756 0.9344 0.6815; 0.9394 0.6793 0.6807; 0.5487 0.8654 0.6703; 0.4683 0.6150 0.6691; 0.5433 0.3648 0.6691; 0.4661 0.1148 0.6688; 0.0774 0.3150 0.6259; 0.9314 0.5634 0.6251; 0.0776 0.8139 0.6251; 0.9332 0.0650 0.6247; 0.5443 0.8823 0.6124; 0.4637 0.6319 0.6121; 0.5420 0.3827 0.6120; 0.4641 0.1324 0.6119; 0.9303 0.6839 0.5683; 0.0756 0.4335 0.5683; 0.9297 0.1842 0.5682; 0.0763 0.9336 0.5682; 0.5431 0.8660 0.5550; 0.4633 0.6160 0.5550; 0.5422 0.3659 0.5550; 0.4629 0.1162 0.5549; 0.0765 0.8141 0.5113; 0.9297 0.5643 0.5113; 0.9296 0.0643 0.5112; 0.0761 0.3142 0.5112; 0.4632 0.6322 0.4979; 0.5425 0.3823 0.4979; 0.5429 0.8821 0.4979; 0.4631 0.1322 0.4978; 0.0767 0.9341 0.4544; 0.0763 0.4341 0.4544; 0.9284 0.6845 0.4543; 0.9289 0.1840 0.4542; 0.4616 0.6160 0.4409; 0.5428 0.3660 0.4408; 0.4624 0.1164 0.4408; 0.5423 0.8662 0.4407; 0.9256 0.5631 0.3978; 0.9238 0.0615 0.3978; 0.0779 0.3126 0.3976; 0.0745 0.8147 0.3972; 0.4598 0.6313 0.3839; 0.5429 0.3815 0.3839; 0.4585 0.1313 0.3836; 0.5381 0.8809 0.3836; 0.9231 0.1832 0.3426; 0.9164 0.6902 0.3425; 0.0816 0.4370 0.3418; 0.0700 0.9328 0.3387; 0.5497 0.3680 0.3274; 0.4539 0.6178 0.3266; 0.5366 0.8681 0.3262; 0.4653 0.1146 0.3262; 0.1161 0.2960 0.2906; 0.9180 0.5648 0.2895; 0.9260 0.0599 0.2834; 0.0899 0.8085 0.2823; 0.5843 0.3745 0.2715; 0.4836 0.6338 0.2698; 0.4685 0.1298 0.2683; 0.5530 0.8828 0.2673; 0.1305 0.4474 0.2466; 0.9567 0.1927 0.2289; 0.0865 0.9387 0.2285; 0.9601 0.6773 0.2257; 0.5718 0.3809 0.2145; 0.4890 0.6214 0.2130; 0.4920 0.1288 0.2083; 0.5625 0.8773 0.2075; 0.0375 0.4147 0.1830; 0.0999 0.8233 0.1724; 0.9827 0.1026 0.1685; 0.5434 0.3299 0.1572; 0.6092 0.6223 0.1571", "Zr": "0.5141 0.5402 0.8192; 0.1222 0.7799 0.8172; 0.6956 0.0097 0.8143; 0.2797 0.2403 0.8130; 0.7408 0.7381 0.7579; 0.2387 0.9744 0.7556; 0.7183 0.2328 0.7548; 0.2727 0.4857 0.7506; 0.7344 0.0142 0.6982; 0.7387 0.5167 0.6974; 0.2710 0.2598 0.6969; 0.2694 0.7644 0.6968; 0.2723 0.4839 0.6404; 0.2691 0.9836 0.6402; 0.7378 0.7331 0.6401; 0.7353 0.2330 0.6400; 0.2703 0.2647 0.5832; 0.2709 0.7647 0.5831; 0.7357 0.5146 0.5831; 0.7358 0.0148 0.5831; 0.2702 0.4835 0.5261; 0.7357 0.7336 0.5261; 0.2703 0.9835 0.5260; 0.7351 0.2337 0.5260; 0.2704 0.7645 0.4691; 0.2698 0.2648 0.4690; 0.7350 0.0150 0.4690; 0.7348 0.5148 0.4690; 0.2686 0.9838 0.4123; 0.2684 0.4827 0.4120; 0.7346 0.7326 0.4120; 0.7342 0.2334 0.4118; 0.7332 0.0133 0.3555; 0.2696 0.7638 0.3552; 0.7327 0.5153 0.3549; 0.2712 0.2666 0.3547; 0.7486 0.2310 0.3000; 0.7451 0.7375 0.2998; 0.2700 0.4783 0.2974; 0.2711 0.9818 0.2974; 0.7599 0.5162 0.2448; 0.2983 0.2745 0.2427; 0.7335 0.0255 0.2407; 0.3005 0.7603 0.2406; 0.2299 0.9895 0.1885; 0.7713 0.7343 0.1866; 0.8050 0.2576 0.1849; 0.4036 0.4801 0.1778"}}, "notes_on_the_results": {"doubts": ["The bare film leaves this phase, so the energy of the change from it includes that, and is only rough. "]}, "run_times": ["a crystal's r²SCAN+rVV10 relaxation in VASP, with steps from PET-MAD, 2 runs (12 atoms): 274 to 1,361 s each on 16 vCPUs (AMD EPYC).", "a search of the faces with the learned potential PET-MAD, 5 runs (72 to 144 atoms): 396 to 960 s each on 16 vCPUs (AMD EPYC, Intel Xeon).", "a film's r²SCAN+rVV10 relaxation in VASP, with steps from PET-MAD, 37 runs (72 to 144 atoms): 1,153 to 8,043 s each on 32 vCPUs (AMD EPYC, Intel Xeon).", "relaxations with the learned potential PET-MAD, 5 runs (72 to 144 atoms): 70 to 149 s each on 8 vCPUs (AMD EPYC).", "a film's single points in VASP, in r²SCAN+rVV10, r²SCAN, PBEsol and the LDA, with Bader's charges by critic2, 2 runs (72 to 144 atoms): 1,120 to 4,081 s each on 32 vCPUs (AMD EPYC, Intel Xeon).", "a film's one-shot HSE06 single point in VASP, after one in r²SCAN+rVV10 (144 atoms): 3,499 s on 32 vCPUs (Intel Xeon).", "a crystal's single points in VASP, in r²SCAN+rVV10, r²SCAN, PBEsol and the LDA, with Bader's charges by critic2, 2 runs (12 to 24 atoms): 222 to 511 s each on 8 vCPUs (AMD EPYC).", "a crystal's one-shot HSE06 single point in VASP, after one in r²SCAN+rVV10 (24 atoms): 177 s on 16 vCPUs (AMD EPYC).", "a crystal's single points in VASP, in r²SCAN+rVV10, r²SCAN, PBEsol and the LDA, with Bader's charges by critic2, 2 runs (12 atoms): 179 to 240 s each on 16 vCPUs (AMD EPYC).", "a crystal's one-shot HSE06 single point in VASP, after one in r²SCAN+rVV10, 3 runs (12 atoms): 152 to 197 s each on 8 vCPUs (AMD EPYC).", "a film's relaxation in VASP, with steps from PET-MAD, with no result: 6,847 s on 32 vCPUs (AMD EPYC).", "a film's relaxation in VASP, with steps from PET-MAD, with no result as it stopped with an error: 8,448 s on 32 vCPUs (AMD EPYC).", "a film's one-shot HSE06 single point in VASP, after one in r²SCAN+rVV10 (72 atoms): 1,513 s on 16 vCPUs (AMD EPYC)."]}